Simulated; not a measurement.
{"formula": "V2Co3Ni3", "space_group": "Pmmm", "property": "magnetic moments under pressure", "method": {"name": "r²SCAN, from cells of slightly less and more volume with the shape and atoms relaxed, at 0 K", "program": "dft", "known_error": "In our tests of r²SCAN on three strongly magnetic metals, the net moment's fall with pressure was within 12% of the measured one in two of them, but three times too small in YFe₂, and in 29 crystals whose d ln m/d ln V was 1 or more, another meta-GGA found no magnetic order in half, and typically differed by a factor of two in the rest."}, "notes": ["The remaining notes are on the crystal's structure and ground state.", "r²SCAN puts the magnetic metals Cr, Fe and Co too low in energy beside many of their compounds, so one that has been made can seem unstable, most of all where that element is among its competing phases.", "r²SCAN can give a metal moments that are too large, or that the real one lacks, and can choose the wrong order."], "values": {"log_moment_slope_with_log_volume": 3.7, "hydrostatic_bulk_modulus_GPa": 198}, "structure": {"cell": {"a": 3.513, "b": 3.565, "c": 6.975}, "sites": [["V", "2q", 0, 0, 0.2499], ["Co", "1b", 0.5, 0, 0], ["Co", "1d", 0.5, 0, 0.5], ["Co", "1e", 0, 0.5, 0], ["Ni", "1g", 0, 0.5, 0.5], ["Ni", "2t", 0.5, 0.5, 0.2497]], "relaxed_in": "r²SCAN", "starting_structure": "a calculated one from the Alexandria database"}, "ground_state": {"method": "r²SCAN", "program": "dft", "energy_above_hull_meV_per_atom": 36, "magnetic_order": "ferrimagnetic"}, "notes_on_the_results": {"notes": ["With 2% less and more volume (steps of 0.02 in ln V), and the shape and atoms relaxed, in the same magnetic order, the pressure changes by +4.19 and −3.74 GPa, which is a bulk modulus of 198 GPa. Each 1% of volume changes a by 0.31%, b by 0.25% and c by 0.43%.", "The integral of the spin density's size, which is 0.83 μB per atom, changes by −7.51% when squeezed and by +7.28% when stretched, so d ln m/d ln V is 3.70. The net moment changes by +0.006 and −0.006 μB per formula unit."]}, "run_times": {"this_property": ["r²SCAN relaxation in a fixed cell, 6 runs (8 atoms, 1,000 k-points, spin-polarised): from 18 s (1 step) to 30 s (4 steps) on 16 vCPUs (AMD EPYC), summing to 2.2 min."]}}